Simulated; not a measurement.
{"formula": "CuAsF5", "space_group": "C2/c", "property": "dielectric response", "method": {"name": "r²SCAN+rVV10 finite displacements for the vibrations and the Born charges, by forces and Berry phases, and HSE06 perturbation theory for the electronic permittivity, at 0 K, in its magnetic order", "program": "dft", "known_error": "In our tests of this method on magnetic insulators in which HSE06 gave a value, most of them with a U, the electronic permittivity was typically 5% from the measured one (12 crystals, whose mean errors reached 10%), and the static one typically 7% (15, many measured at room temperature, whose mean errors reached 21%), but no tested crystal was made of layers or chains."}, "notes": ["Perturbation theory here doesn't take r²SCAN with spin, so the electronic permittivity is HSE06's, on the same structure.", "The indices and the reflectance, at normal incidence, hold well below the gap and above the vibrations, and the polarisability is by Clausius and Mossotti's relation. A single permittivity is a mean over directions, and the single index and the reflectance follow from the mean electronic permittivity. The principal indices are listed lowest first, and the birefringence is their spread.", "Tensors have x along a and y in the plane of a and b, and a Born tensor is that of the atom at its site's listed position, with a row for each direction of the field. An element's sites are numbered in the structure's order.", "The listed frequencies are harmonic, at Γ and transverse, with each degenerate set given once. Stability away from Γ wasn't calculated.", "The remaining notes are on the crystal's structure and ground state.", "Without a U, the gap in r²SCAN+rVV10 of a compound with moments on an open d shell can be several times too narrow.", "r²SCAN+rVV10 can choose the wrong magnetic order, or give one to a crystal that really has none."], "values": {"static_permittivity": 8.54, "electronic_permittivity": 2.5, "ionic_permittivity": 6.05, "refractive_index": 1.58, "principal_refractive_indices": [1.488, 1.579, 1.666], "birefringence": 0.178, "reflectance_below_the_gap": 0.051, "electronic_polarisability_Å3_per_formula_unit": 7.25, "static_permittivity_tensor": [[9.04, 0, 5.02], [0, 4.63, 0], [5.02, 0, 12.0]], "electronic_permittivity_tensor": [[2.56, 0, 0.12], [0, 2.22, 0], [0.12, 0, 2.71]], "born_charges_e": [{"site": "Cu", "mean": 2.2, "tensor": [[2.46, -0.41, -0.13], [-0.16, 1.7, 0], [0.28, -0.33, 2.44]]}, {"site": "As", "mean": 3.29, "tensor": [[3.41, 0, 1.11], [0, 2.46, 0], [0.68, 0, 3.99]]}, {"site": "F1", "mean": -1.04, "tensor": [[-0.72, 0, 0.22], [0, -0.6, 0], [0.19, 0, -1.81]]}, {"site": "F2", "mean": -0.95, "tensor": [[-0.8, 0.5, 0.21], [0.3, -1.24, -0.36], [0.25, -0.56, -0.82]]}, {"site": "F3", "mean": -1.27, "tensor": [[-1.78, 0, -0.81], [-0.11, -0.54, -0.13], [-0.82, 0.05, -1.5]]}], "infrared_active_frequencies_cm-1": [63, 95, 116, 132, 135, 146, 177, 208, 212, 212, 240, 284, 292, 322, 346, 391, 430, 464, 583, 585, 648], "permittivity_that_each_adds": [1.02, 0.32, 0.15, 0.06, 0.17, 0.44, 0.26, 0.04, 0.01, 2.23, 0.03, 0.05, 0.58, 0.04, 0.04, 0.0, 0.24, 0.03, 0.07, 0.2, 0.08], "other_optical_frequencies_cm-1": [74, 96, 106, 147, 159, 172, 184, 188, 249, 272, 280, 302, 344, 364, 431, 543, 622, 654], "highest_polar_longitudinal_frequency_cm-1": 688}, "structure": {"cell": {"a": 6.682, "b": 7.729, "c": 7.193, "beta": 100.56}, "sites": [["Cu", "4a", 0, 0, 0], ["As", "4e", 0, 0.4385, 0.25], ["F", "4e", 0, 0.9343, 0.25], ["F", "8f", 0.1197, 0.2794, 0.1366], ["F", "8f", 0.2245, 0.4204, 0.4745]], "relaxed_in": "r²SCAN+rVV10", "starting_structure": "a calculated one from the Alexandria database"}, "ground_state": {"method": "r²SCAN+rVV10", "program": "dft", "energy_above_hull_meV_per_atom": 59, "magnetic_order": "antiferromagnetic"}, "notes_on_the_results": {"notes": ["Light that passes straight through the layers has indices of 1.579 and 1.666, which differ by 0.087.", "For a field straight across the layers the static permittivity is 4.63. Of the 6.05 that the ions add to the mean permittivity, 2.23 comes from the vibration at 212 cm⁻¹ (kinetic energy 75% F, 13% Cu and 12% As), 1.02 from that at 63 cm⁻¹ (64% F, 25% Cu and 11% As) and 0.58 from that at 292 cm⁻¹ (70% F, 18% As and 12% Cu). The polar vibrations' mean frequency, weighted by what each adds and taken over inverse squares, is 122 cm⁻¹.", "The lowest optical vibration's kinetic energy is 64% F, 25% Cu and 11% As, and the highest one's 81% F and 19% As.", "The structure's symmetry forbids piezoelectricity.", "For comparison, the crystal was relaxed again and calculated wholly in PBEsol, with a U of 7 eV on Cu, without dispersion forces. Its volume there is 6.2% larger. Its gap on the k-mesh is then 2.70 eV. That gives a mean electronic permittivity of 2.69 and a static one of 8.68, with the lowest vibration at 53 cm⁻¹. That relaxation, and any run in PBEsol with phonons or Berry phases, count in this record's times, but not in its values."]}, "run_times": {"this_property": ["r²SCAN+rVV10 finite-difference Γ-point phonons with their ground state (14 atoms, 96 k-points, spin-polarised): 9.6 min on 16 vCPUs (Intel Xeon).", "r²SCAN+rVV10 single point with Berry-phase polarisation, 24 runs (14 atoms, 144 k-points, spin-polarised): 18 to 49 s each on 16 vCPUs (Intel Xeon), summing to 12 min.", "HSE06 single point (14 atoms, 32 k-points, spin-polarised): 62 s on 16 vCPUs (Intel Xeon).", "HSE06 DFPT permittivity and Born charges with their ground state (14 atoms, 32 k-points, further k-points of its own for the field's response, spin-polarised): 6.6 min on 32 vCPUs (Intel Xeon).", "PBEsol+U single point, 4 runs (14 atoms, spin-polarised): from 12 s (30 k-points, light settings) to 24 s (60 k-points) on 4 vCPUs (Intel Xeon), summing to 71 s.", "PBEsol+U search for the lowest filling of the orbitals, 2 runs (14 atoms, spin-polarised, light settings): 12 s (16 k-points) and 16 s (18 k-points) on 4 vCPUs (Intel Xeon).", "PBEsol+U relaxation, 2 runs (14 atoms, spin-polarised): 30 s (60 k-points, 11 steps) and 44 s (216 k-points, 2 steps) on 16 vCPUs (Intel Xeon).", "PBEsol+U single point with band energies, 3 runs (14 atoms, 216 k-points, spin-polarised): from 11 s (bands at 30 k-points) to 40 s (bands at 196 k-points) on 16 vCPUs, summing to 80 s.", "PBEsol+U DFPT Γ-point phonons, permittivity and Born charges with their ground state (14 atoms, 75 k-points, further k-points of its own for the field's response, spin-polarised): 54 s on 16 vCPUs (AMD EPYC).", "Together these used 11 vCPU-hours."]}}